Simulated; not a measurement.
{"formula": "Ba2BiAlO6", "space_group": "Fm-3m", "property": "spin–orbit splittings at the band edges", "method": {"name": "r²SCAN with spin–orbit coupling", "program": "dft", "known_error": "In our tests on 11 semiconductors with no atom heavier than tellurium, r²SCAN's split-off energies were typically 5% under the measured ones (in Carrier and Wei, arXiv:cond-mat/0403409), while its gaps are usually too narrow, and its spin splittings have had only one test against measurement (Sakano et al., arXiv:1205.3005)."}, "notes": ["The bands, and so the gap, were made self-consistent with spin–orbit coupling, with no atom moved.", "The crystal has an inversion, which with time reversal keeps every level twofold, so no band's spins are split."], "caution": "Some of these results are doubtful; see the notes after them.", "structure": {"cell": {"a": 8.128}, "sites": [["Ba", "8c", 0.25, 0.25, 0.25], ["Bi", "4a", 0, 0, 0], ["Al", "4b", 0.5, 0.5, 0.5], ["O", "24e", 0.2597, 0, 0]], "relaxed_in": "r²SCAN", "starting_structure": "a calculated one from the Alexandria database"}, "values": {"r²SCAN_gap_without_the_coupling_eV": 0.27, "r²SCAN_gap_with_the_coupling_eV": 0.31, "valence_top_at": "Γ", "conduction_bottom_at": "Γ", "valence_spin_splitting_meV": 0, "valence_spin_splitting_coefficient_α_eV_Å": 0, "conduction_spin_splitting_meV": 0, "conduction_spin_splitting_coefficient_α_eV_Å": 0}, "ground_state": {"method": "r²SCAN", "program": "dft", "energy_above_hull_meV_per_atom": 27, "magnetic_order": "none"}, "notes_on_the_results": {"notes": ["Without the coupling, the valence edge at Γ is a threefold level. With it, the second pair of levels there lies under 1 meV lower than the first, and the third 18 meV lower. The closest fit to one threefold level has a split-off energy of 18 meV. That doesn't count as a value, since without the coupling another level lies 406 meV lower, and the coupling here may be strong enough to mingle the two.", "Without the coupling, the conduction edge isn't a threefold level that lies clear of the other bands, so it gets no split-off energy.", "The remaining notes are on the crystal's structure and ground state.", "In r²SCAN, a gap as narrow as this crystal's is often half the real one, or less."]}, "run_times": {"this_property": ["r²SCAN+SOC single point with band energies (10 atoms, 5×5×5 k-mesh, with a search for the band edges over many further k-points): 6 s on 16 vCPUs (AMD EPYC)."]}}